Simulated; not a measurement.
{"formula": "KBiS2", "space_group": "R-3m", "property": "doping limits", "method": {"name": "r²SCAN+rVV10 supercells of the charged native defects, at one k-point, corrected for their size, and set against HSE06's band edges", "program": "VASP 6.6.1, with our DFT code for the band edges and the permittivity, and pydefect 0.10.1 for the correction", "known_error": "Where two crystals' limits differed by 0.75 eV or more, the one with the lower value had reached the higher measured carrier density in 26 of 26 p-type pairs, mostly against three oxides, and 36 of 47 n-type ones, and in wide gaps the limits can be too hopeful by 0.7 eV or more."}, "notes": ["The limits are from vacancies of K, Bi and S; interstitial K, Bi and S; the antisites S on K, S on Bi, K on S, Bi on K, K on Bi and Bi on S. Net charges are in brackets, with any spin. With its electrons paired, each is taken at its usual charges, or, if it has none, at growing charges of both signs, up to one that is too great for it, and beyond 4 only as far as its ions' full charges lead. Unpaired electrons are tried where one of those states has a level for them. A listed state needn't be the defect's stable one anywhere in the gap, and at a high charge may include carriers that the host traps beside it. The supercell has 48 atoms, and its images lie 11.3 Å apart. There, at one mean-value k-point, away from Γ, VASP relaxed 44 defect structures with PBEsol, and then, with r²SCAN+rVV10, each defect's best at each charge that it held. A relaxation stops, often at its first step in the second functional, once it is predicted to gain under 4 meV more in the first or 8 meV in the second, and that gain is counted. One that runs out of steps may have up to 50 meV left. The size correction (after Kumagai and Oba) uses a static permittivity of 8 to 60 by axis.", "A limit is the Fermi level at which the first of these native defects costs nothing, and says nothing of whether a dopant dissolves or is shallow.", "The remaining notes are on the crystal's structure and ground state.", "Without spin–orbit coupling, the gap in r²SCAN+rVV10 of a compound of Pb, Bi or Po can be far wider than the real one, as it is in PbTe and Bi₂Te₃.", "With spin–orbit coupling a gap in r²SCAN+rVV10 is usually too narrow, so it needn't be nearer the real one than the gap without."], "caution": "The crystal's structure or ground state is in some doubt; see the notes after the results.", "structure": {"cell": {"a": 4.105, "c": 22.032}, "sites": [["K", "3a", 0, 0, 0], ["Bi", "3b", 0, 0, 0.5], ["S", "6c", 0, 0, 0.2382]], "relaxed_in": "r²SCAN+rVV10", "starting_structure": "a measured one from the Crystallography Open Database"}, "values": {"host_band_gap_eV": 2.14, "p_type_limit_above_valence_band_eV": 0.6, "n_type_limit_below_conduction_band_eV": 0.12, "growth_for_these_limits": "the best for each doping"}, "ground_state": {"method": "r²SCAN+rVV10", "program": "our DFT code", "energy_above_hull_meV_per_atom": 0, "magnetic_order": "none"}, "notes_on_the_results": {"notes": ["Aligned by the mean electrostatic potential, HSE06's valence-band top lies 0.27 eV below r²SCAN+rVV10's, and its conduction-band bottom 0.09 eV above r²SCAN+rVV10's, whose gap is 1.78 eV with the supercell's settings. These values leave out spin–orbit coupling, which narrows the ground state's gap by 0.55 eV. The chemical potentials are bounded by the crystal's competing phases, calculated in our DFT code with r²SCAN+rVV10 at 0 K. Any lower form of its own formula is ignored.", "p-type limit: 0.60 eV, counted from the valence-band top into the gap. With the Fermi level there, Bi on K (2+) costs nothing. This is in the growth that favours p-type doping most, with chemical potentials, counted from the elements at 0 K, of −1.97 eV for K, −1.22 eV for Bi and −0.31 eV for S, in equilibrium with solid K₃BiS₃ and solid K₂S₃ from the Materials Project.", "In that growth, with the Fermi level at the valence-band top, the formation energies, in the order in which the donors would pin it, are −1.20 eV for Bi on K (2+), −0.66 eV for the S vacancy (2+), −0.71 eV for S on K (3+), −0.08 eV for S on K (2+, spin 1/2), −0.01 eV for K on S (3+), 0.33 eV for interstitial Bi (3+), 0.46 eV for interstitial Bi (4+, spin 1/2), 0.75 eV for interstitial Bi (5+), 1.01 eV for S on Bi (2+, spin 1/2), 0.59 eV for S on K (+), 1.46 eV for K on S (2+, spin 1/2), 0.75 eV for the S vacancy (+, spin 1/2), 1.51 eV for interstitial Bi (2+, spin 1/2), 0.99 eV for S on Bi (+), 1.10 eV for interstitial K (+) and 2.75 eV for K on S (+). Where a defect costs more at a greater charge, by these energies it never takes that charge with the Fermi level in the gap. Bi on K (2+) has 6 S at 2.88 to 2.95 Å, where K had 6 S at 3.16 Å.", "n-type limit: 0.12 eV, counted from the conduction-band bottom into the gap. With the Fermi level there, K on Bi (2−) and the K vacancy (−) cost nothing. By HSE06's edges that is too near the edge to tell whether n-type doping is hindered. This is in the growth that favours n-type doping most, with chemical potentials, counted from the elements at 0 K, of −2.02 eV for K, 0.00 eV for Bi and −0.89 eV for S, in equilibrium with elemental Bi.", "In that growth, with the Fermi level at the conduction-band bottom, the formation energies, in the order in which the acceptors would pin it, are −0.24 eV for K on Bi (2−), −0.12 eV for the K vacancy (−), 0.18 eV for the Bi vacancy (3−), 2.97 eV for S on K (3−), 1.13 eV for Bi on S (−), 2.56 eV for interstitial S (2−) and 1.72 eV for S on K (−). Where a defect costs more at a greater charge, by these energies it never takes that charge with the Fermi level in the gap. K on Bi (2−) has 6 S at 3.04 to 3.06 Å, where Bi had 6 S at 2.85 Å.", "Bi on K (4+) and Bi on K (3+) are left out, since each doesn't hold that charge here, and takes electrons from the valence band or from distant atoms. The S vacancy (2−), the S vacancy (−), interstitial S (−), S on K (2−) and K on S (−) are left out, since each doesn't hold that charge here, and gives electrons to the conduction band or to distant atoms. Whether a defect holds a charge was tested only in PBEsol or r²SCAN, so a state that is left out might be held with the Fermi level between r²SCAN's band edge and HSE06's. A hole or an electron in a wide orbital that is made of a band's own states is taken to move with that band's edge from r²SCAN to HSE06. The formation energies above include that change, which is 0.55 eV for interstitial Bi (5+), 0.27 eV for interstitial Bi (4+, spin 1/2), 0.27 eV for S on Bi (2+, spin 1/2) and 0.18 eV for S on K (3−).", "The remaining notes are on the crystal's structure and ground state.", "Learned potentials relaxed some other structures of this formula and put them higher, and DFT didn't calculate them, so one may still be lower."]}, "run_times": {"this_property": ["Our DFT code, r²SCAN single point, 2 runs (4 atoms): 4 s (100 k-points) and 6 s (392 k-points) on 4 vCPUs (AMD EPYC).", "Our DFT code, r²SCAN single point with band energies, 4 runs (4 atoms, 100 k-points): from 4 s (bands at 15 k-points) to 7 s (bands at 69 k-points) on 4 vCPUs (AMD EPYC), summing to 22 s.", "Our DFT code, HSE06 single point with band energies (4 atoms, 100 k-points, bands at 5 k-points): 34 s on 16 vCPUs (AMD EPYC).", "Our DFT code, r²SCAN single point with band energies (4 atoms, 196 k-points, bands at 4 k-points): 7 s on 4 vCPUs (AMD EPYC).", "Our DFT code, r²SCAN DFPT Γ-point phonons, permittivity and Born charges with their ground state (4 atoms, 196 k-points, further k-points of its own for the field's response): 22 s on 4 vCPUs (AMD EPYC).", "Our DFT code, r²SCAN DFPT Γ-point phonons with their ground state (4 atoms, 578 k-points): 13 s on 16 vCPUs (AMD EPYC).", "pydefect, finite-size charge corrections, 67 runs: 2 to 3 s each on 4 vCPUs, summing to 2.5 min.", "Its runs, timed or not, include those on the perfect crystal, and any on an element, but not those behind its hull of competing phases."]}}